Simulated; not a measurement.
{"formula": "TaFe5", "space_group": "Cmmm", "property": "relaxed structure and formation energy", "method": {"name": "r²SCAN", "program": "dft", "known_error": "On magnetic metals in our tests, it missed measured formation enthalpies by 0.08 eV per atom and volumes by 2% on average. Its competing phases and elements may have used any of our builds. Put on one zero, their energies agreed within 0.13 meV per atom in nine of ten, but about one magnetic run in fifty ended in another state."}, "notes": ["A learned potential took the relaxation's first steps, and DFT finished it. No distortion of lower symmetry was looked for, except any that an order of spins or orbitals brings, so the crystal may be unstable against one.", "The values with spin–orbit coupling rest on a further run, with no atom moved and the spins started along c. All the others leave it out.", "The hull is built from a list of measured and predicted phases of these elements, in the same method. Most of those were relaxed by a learned potential and then loosely by DFT, which in a few left the potential's cell as it was.", "In our tests the cohesive energies of 22 transition metals missed by 0.4 eV per atom on average, and a compound carries its elements' errors in proportion.", "The states at the Fermi level are averaged over about 0.1 eV.", "A label such as Fe1 counts that element's sites, in the structure's order.", "The formation energy is relative to bcc Ta and ferromagnetic bcc Fe.", "r²SCAN puts the magnetic metals Cr, Fe and Co too low in energy beside many of their compounds, so one that has been made can seem unstable, most of all where that element is among its competing phases. In our tests, the formation energies of CoSb, Co₂P, Zr₂Co, HfCo₂, FeGe, FeSi and Cr₃Si lay about 0.1 to 0.2 eV per atom above measured ones, but those of Pt's alloys with Cr or Fe (CrPt₃, FePt, FePt₃ and Fe₃Pt) lay about as far below.", "r²SCAN can give a metal moments that are too large, or that the real one lacks, and can choose the wrong order."], "structure": {"cell": {"a": 3.034, "b": 12.249, "c": 4.05}, "sites": [["Ta", "2a", 0, 0, 0], ["Fe", "2c", 0.5, 0, 0.5], ["Fe", "4i", 0, 0.3277, 0], ["Fe", "4j", 0, 0.1681, 0.5]], "relaxed_in": "r²SCAN", "before_relaxation": {"source": "a calculated one from the Alexandria database", "space_group": "Cmmm", "cell": {"a": 3.036, "b": 12.192, "c": 4.057}, "sites": [["Ta", "2a", 0, 0, 0], ["Fe", "2c", 0.5, 0, 0.5], ["Fe", "4i", 0, 0.3286, 0], ["Fe", "4j", 0, 0.169, 0.5]]}}, "values": {"formation_energy_eV_per_atom": 0.006, "energy_above_hull_meV_per_atom": 49, "cohesive_energy_eV_per_atom": 5.21, "band_gap_eV": 0.0, "states_at_fermi_level_per_eV_per_atom": 0.5, "unenhanced_sommerfeld_coefficient_mJ_per_K2_per_mol_of_atoms": 1.17, "density_g_per_cm3": 10.15, "volume_Å3_per_atom": 12.54, "magnetic_order": "ferrimagnetic", "kind_of_order_is_decided_in_this_method": true, "net_moment_μB_per_formula_unit": 10.79, "formation_energy_with_spin_orbit_eV_per_atom": 0.002, "band_gap_with_spin_orbit_eV": 0.0, "states_at_fermi_level_with_spin_orbit_per_eV_per_atom": 0.51, "dimensions_of_bonding": 3, "is_polar": false, "nearest_neighbours_Å": {"Fe–Fe": 2.43, "Ta–Fe": 2.53}, "neighbours": {"Ta": "12 Fe (4 at 2.53, 4 at 2.60 and 4 at 2.89 Å) and 2 Ta at 3.03 Å", "Fe1": "4 Ta at 2.53 Å and 8 Fe (4 at 2.56 and 4 at 2.92 Å)", "Fe2": "10 Fe at 2.43 to 2.92 Å and 2 Ta at 2.60 Å", "Fe3": "10 Fe at 2.51 to 2.81 Å and 2 Ta at 2.89 Å"}, "lowest_mixture_of_other_formulas": [{"formula": "TaFe2", "space_group": "P6_3/mmc", "share_of_atoms": 0.5, "formation_energy_eV_per_atom": -0.083, "structure_is_from": "the Materials Project"}, {"formula": "Fe", "share_of_atoms": 0.5}], "energy_above_that_mixture_meV_per_atom": 47}, "notes_on_the_results": {"notes": ["The crystal lies 49 meV per atom above another structure of this formula, one from Alexandria in space group F-43m. That structure has a formation energy of −0.043 eV per atom and 12.8 Å³ per atom, and is listed with 6 atoms in its primitive cell. On its own mesh of k-points, that structure's gap is zero in r²SCAN."]}, "run_times": {"relaxation_and_ground_state": ["The learned potential PET-OMat, first guess at the structure, which DFT may not use (6 atoms): 9 s on 4 vCPUs (AMD EPYC).", "r²SCAN single point, 3 runs (6 atoms, spin-polarised): from 31 s (120 k-points) to 70 s (450 k-points, light settings) on 4 vCPUs (Intel Xeon), summing to 2.3 min.", "r²SCAN relaxation, 5 runs (spin-polarised): from 13 s (6 atoms, 480 k-points, 7 steps) to 45 s (12 atoms, 252 k-points, 9 steps) on 16 vCPUs (Intel Xeon), summing to 2.3 min.", "r²SCAN single point, 21 runs: from 9 s (6 atoms, 450 k-points, spin-polarised, light settings) to 38 s (12 atoms, 240 k-points, spin-polarised, light settings) on 4 vCPUs (Intel Xeon), summing to 8.1 min.", "r²SCAN single point, 13 runs (12 atoms, spin-polarised): from 13 s (225 k-points, light settings) to 43 s (240 k-points, light settings) on 16 vCPUs (Intel Xeon), summing to 4.4 min.", "r²SCAN single point with band energies (6 atoms, 1,120 k-points, bands at 491 k-points, spin-polarised): 18 s on 16 vCPUs (Intel Xeon).", "r²SCAN single point with density of states (6 atoms, 288 k-points, 2,304-point k-mesh for the density of states, spin-polarised): 12 s on 16 vCPUs (Intel Xeon).", "r²SCAN+SOC single point with density of states (6 atoms, 288 k-points, 2,304-point k-mesh for the density of states): 20 s on 16 vCPUs (AMD EPYC).", "Together these used 2.7 vCPU-hours."]}}